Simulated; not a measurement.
{"formula": "CH6MnN10", "space_group": "P2_1/c", "property": "Bader charges", "method": {"name": "r²SCAN+rVV10, with Bader's analysis of the density", "program": "our DFT code", "known_error": "In our tests on over 100 crystals, our DFT code's and VASP's mean charges of an element differed by 0.01 e in the median, and by about 0.3 e at most, in perchlorates, where our DFT code's match a calculation with all the electrons."}, "notes": ["Sites are numbered by element in the order of the structure's list, and are given only where an element's atoms differ by 0.05 e or more.", "A Bader charge is not an oxidation state: in a salt it's usually smaller, and in an alloy it also counts how the atoms share the space.", "Our own script averages the atoms' charges, and gives any maximum of the density on a bond between two like atoms of a non-metal or metalloid to those atoms.", "The remaining notes are on the crystal's structure and ground state.", "r²SCAN makes azides too stable beside N₂. So an azide can seem stable though the real one would release energy by giving off N₂.", "Without a U, the gap in r²SCAN+rVV10 of a compound with moments on an open d shell can be several times too narrow.", "r²SCAN+rVV10 can choose the wrong magnetic order, or give one to a crystal that really has none."], "caution": "The crystal's structure or ground state is in some doubt; see the notes after the results.", "structure": {"cell": {"a": 6.05, "b": 6.921, "c": 18.27, "beta": 101.86}, "sites": [["Mn", "4e", 0.1329, 0.2441, 0.3829], ["C", "4e", 0.3978, 0.2107, 0.666], ["N", "2a", 0, 0, 0], ["N", "2c", 0, 0, 0.5], ["N", "4e", 0.034, 0.5363, 0.2665], ["N", "4e", 0.0722, -0.0098, 0.4452], ["N", "4e", 0.1102, 0.0665, 0.2852], ["N", "4e", 0.1554, 0.0824, 0.9857], ["N", "4e", 0.1752, 0.5003, 0.3196], ["N", "4e", 0.2292, 0.6941, 0.6448], ["N", "4e", 0.3686, 0.7503, 0.6142], ["N", "4e", 0.4951, 0.7331, 0.9], ["N", "4e", 0.491, 0.1937, 0.4167], ["H", "4e", 0.2366, 0.1371, 0.6484], ["H", "4e", 0.3485, 0.6875, 0.3841], ["H", "4e", 0.3714, 0.1465, 0.1873], ["H", "4e", 0.4574, 0.6003, 0.9194], ["H", "4e", 0.3984, 0.195, 0.0572], ["H", "4e", 0.5112, 0.1275, 0.7084]], "relaxed_in": "r²SCAN+rVV10", "starting_structure": "a measured one from the Crystallography Open Database"}, "values": {"mean_charges_e": {"Mn": 1.56, "C": 0.25, "N": -0.35, "H": 0.29}, "charges_of_unlike_sites_e": {"N1": -0.19, "N2": -0.22, "N3": -0.19, "N4": -0.3, "N5": -0.26, "N6": -0.3, "N7": -0.33, "N8": -0.26, "N9": -0.21, "N10": -1.14, "N11": -0.33, "H1": 0.08, "H2": 0.5, "H3": 0.09, "H4": 0.49, "H5": 0.49, "H6": 0.08}, "mean_basin_volumes_Å3": {"Mn": 9.6, "C": 10.0, "N": 14.1, "H": 4.5}}, "ground_state": {"method": "r²SCAN+rVV10", "program": "our DFT code", "energy_above_hull_meV_per_atom": 297, "magnetic_order": "antiferromagnetic"}, "notes_on_the_results": {"notes": ["The remaining notes are on the crystal's structure and ground state.", "Its volume ends 7% smaller than in the measured structure from which it began."]}, "run_times": {"this_property": ["Our DFT code, r²SCAN+rVV10 single point with Bader charges (144 atoms, 24 k-points, spin-polarised): 2.8 min on 16 vCPUs (AMD EPYC)."]}}